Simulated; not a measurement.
{"formula": "ZrCu4Al2", "space_group": "P2_1/m", "property": "plasma frequency and Fermi velocity", "method": {"name": "r²SCAN", "program": "The DFT code and BoltzTraP2 26.3.1", "known_error": "In our tests on 28 metals, its plasma frequencies missed the measured ones by 13% in the median and were mostly too high, most of all in the magnets Fe and FeSn, at 1.7 and 2.6 times the measured."}, "notes": ["BoltzTraP2 interpolated the bands from 5928 irreducible k-points. The sums over the Fermi surface are at 300 K, without spin–orbit coupling. The plasma frequency is Drude's, unscreened. All electrons are taken to have one mean free path λ, which isn't calculated. Correlations that make electrons heavier are left out."], "structure": {"cell": {"a": 5.55, "b": 4.119, "c": 8.81, "beta": 102.28}, "sites": [["Zr", "2e", 0.1061, 0.25, 0.2681], ["Cu", "2e", 0.0835, 0.25, 0.5858], ["Cu", "2e", 0.5206, 0.25, 0.7028], ["Cu", "2e", 0.5456, 0.25, 0.1551], ["Cu", "2e", 0.8047, 0.25, 0.9536], ["Al", "2e", 0.2321, 0.25, 0.8993], ["Al", "2e", 0.6445, 0.25, 0.4514]], "relaxed_in": "r²SCAN", "starting_structure": "a calculated one from the Alexandria database"}, "values": {"plasma_frequency_eV": 3.43, "rms_fermi_velocity_1e5_m_per_s": 3.91, "resistivity_times_mean_free_path_1e-16_ohm_m2": 17.7, "lowest_plasma_frequency_eV": 2.68, "highest_plasma_frequency_eV": 4.01, "resistivity_times_mean_free_path_along_best_axis_1e-16_ohm_m2": 13.0, "resistivity_times_mean_free_path_along_worst_axis_1e-16_ohm_m2": 27.1}, "ground_state": {"method": "r²SCAN", "program": "dft", "energy_above_hull_meV_per_atom": 64, "magnetic_order": "none"}, "notes_on_the_results": {"notes": ["The plasma frequency is 4.01 eV along b, 3.48 at 22° from a and 2.68 along [101], with a root mean square of 3.43. On their own k-mesh, these sums have 0.41 states per eV and atom at the Fermi level.", "The resistivity times λ is 13.0 × 10⁻¹⁶ Ω m² along b, 17.8 at 19° from a and 27.1 at 19° from the normal to the ab plane, with a harmonic mean of 17.7."]}, "run_times": {"this_property": ["r²SCAN single point with band energies, 18 runs (14 atoms, 252 k-points): from 17 s to 50 s (both of those: bands at 320 k-points) on 16 vCPUs, summing to 10 min.", "BoltzTraP2, band interpolation and Boltzmann transport, 4 runs (14 atoms, 8 bands): from 4 s (116 irreducible k-points) to 44 s (2,176 irreducible k-points) on 4 vCPUs, summing to 62 s.", "BoltzTraP2, band interpolation and Boltzmann transport (14 atoms, 8 bands, 5,928 irreducible k-points): 74 s on 32 vCPUs (AMD EPYC).", "Together these used 3.5 vCPU-hours."]}}